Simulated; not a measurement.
{"formula": "ScVO4", "space_group": "C2/m", "property": "orbital make-up of the electronic states", "method": {"name": "r²SCAN, with Löwdin's projections of the states", "program": "our DFT code", "known_error": "In our tests on 61 crystals, our DFT code and VASP agreed within 0.05 eV on a centre and 1 point on a share nine times in ten, but another choice of orbitals often changes a share by 10 to 60% of itself, and typically moves a centre by 0.1 eV, or by 0.3 for an early metal's d and 0.7 for a metal's p."}, "notes": ["Our DFT code projects the states on free atoms' orbitals, made orthogonal by Löwdin's method, and our own script averages over energy, so counts and shares are approximate.", "A shell's centre is the mean energy of the middle 80% of its filled states, over all its element's atoms, and its marks are the means around their 10% and 90% points. Its count includes its share of the bonds, so a formally empty shell has one too.", "What a shell has below the lowest energy that is counted, as in the 2s bands of N, O and F, is left out, so its count can be short.", "Energies are from the valence-band top, and states are counted down to −12 eV. A shell may have gaps between its marks, so its centre is a mean and needn't be a level. Weight in a distant band can pull a mark far out, and the centre too.", "The shares of the highest filled and the lowest empty state are means over any states that are degenerate with them. Those within 0.3 eV can differ, since a flatter band nearby can outweigh that state.", "The rest of the states lies in shells that aren't named, such as most elements' outer s, or in no orbital, as between the atoms. Most metals' empty p shells aren't projected on, so their neighbours' counts and shares take in part of that weight.", "The d shell of Sc is wide enough to take in part of the neighbours' states, so its weight in the filled states can be too high.", "The remaining notes are on the crystal's structure and ground state.", "In our tests on thirteen oxides of pentavalent V, the gap in r²SCAN was from 13% narrower than the measured one to 30% wider, and more often wider."], "values": {"filled_shells": {"Sc 3d": {"electrons_per_atom": 1.2, "centre_eV": -2.74, "lower_mark_eV": -4.1, "upper_mark_eV": -0.8}, "V 3d": {"electrons_per_atom": 2.9, "centre_eV": -3.33, "lower_mark_eV": -4.3, "upper_mark_eV": -1.8}, "O 2p": {"electrons_per_atom": 4.8, "centre_eV": -2.2, "lower_mark_eV": -4.0, "upper_mark_eV": -0.3}}, "shares_within_0.3_eV_of_the_valence_band_top_percent": {"O 2p": 96, "Sc 3d": 2, "V 3d": 1, "the rest": 1}, "shares_within_0.3_eV_of_the_conduction_band_bottom_percent": {"V 3d": 74, "O 2p": 18, "Sc 3d": 5, "the rest": 3}, "shares_of_the_highest_filled_state_percent": {"O 2p": 96, "Sc 3d": 2, "V 3d": 1, "the rest": 1}, "shares_of_the_lowest_empty_state_percent": {"V 3d": 67, "O 2p": 20, "Sc 3d": 12, "the rest": 1}}, "structure": {"cell": {"a": 12.41, "b": 3.727, "c": 6.857, "beta": 106.18}, "sites": [["Sc", "4i", 0.2007, 0, 0.301], ["V", "4i", 0.1008, 0, 0.7363], ["O", "4i", 0.0404, 0, 0.3367], ["O", "4i", 0.1392, 0, 0.9871], ["O", "4i", 0.2408, 0, 0.6367], ["O", "4i", 0.3753, 0, 0.2975]], "relaxed_in": "r²SCAN", "starting_structure": "a calculated one from the Open Quantum Materials Database"}, "ground_state": {"method": "r²SCAN", "program": "our DFT code", "energy_above_hull_meV_per_atom": 88, "magnetic_order": "none"}, "notes_on_the_results": {"notes": ["The remaining notes are on the crystal's structure and ground state.", "The crystal lies 88 meV per atom above another structure of this formula, a measured one (COD 4501809) in space group I4_1/amd."]}, "run_times": {"this_property": ["Our DFT code, r²SCAN single point with density of states (12 atoms, 196 k-points, 2,304-point k-mesh for the density of states): 36 s on 16 vCPUs (AMD EPYC)."]}}